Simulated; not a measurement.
{"formula": "La2N2S", "space_group": "C2/c", "property": "large polarons", "method": {"name": "r²SCAN, by Fröhlich's model and Feynman's solution of it, from the band masses, the Born charges and the vibrations at Γ", "program": "dft", "known_error": "In our tests on six simple semiconductors and halides, the electrons' coupling lay within 20% of the value that follows from measurements in five (listed by Devreese, arXiv:cond-mat/0004497) and was half of it in CuCl (whose measured phonon we took from memory), and holes, edges of d or f bands and compounds of Pb, Bi or Po weren't tested."}, "notes": ["Masses are in electron masses, at the polar phonons' energy from each band edge, and α is the Fröhlich coupling. The model leaves out short-range forces, which can trap a carrier whatever its α.", "Here k is in the reciprocal vectors of the cell that is given."], "caution": "Some of these results are doubtful; see the notes after them.", "structure": {"cell": {"a": 13.891, "b": 4.204, "c": 6.689, "beta": 101.44}, "sites": [["La", "8f", 0.1432, 0.2147, 0.146], ["N", "8f", 0.221, 0.366, 0.5303], ["S", "4e", 0, 0.7248, 0.25]], "relaxed_in": "r²SCAN", "starting_structure": "a calculated one from the Alexandria database"}, "values": {"electron_frohlich_coupling": 1.03, "electron_polaron_binding_meV": 44, "electron_polaron_mass_m_e": 0.59, "hole_frohlich_coupling": 1.45, "hole_polaron_binding_meV": 63, "hole_polaron_mass_m_e": 1.1, "mean_longitudinal_polar_phonon_meV": 42}, "ground_state": {"method": "r²SCAN", "program": "dft", "energy_above_hull_meV_per_atom": 0, "magnetic_order": "none"}, "notes_on_the_results": {"notes": ["ε∞ is 8.39 and ε₀ is 26.3, and 1/ε∞ − 1/ε₀, as a mean over directions, is 0.0802. The longitudinal polar modes that screen most lie between 26 and 65 meV.", "Electrons, at the zone-boundary point k = (1, 0, 0): the conductivity mass is 0.49, and α uses ⟨√m⟩² = 0.49. Summed over the polar modes, α is 1.03, and with a mean phonon of 42 meV the length √(ħ/2mω) is 13.5 Å. The polaron is bound by 44.2 meV, and its mass is 0.59. Another valley at Γ, 0.07 eV further from the gap, is left out.", "Holes, at a point near k = (0.97, 0.44, −0.01): the conductivity mass is 0.73, and α uses ⟨√m⟩² = 1.0. Summed over the polar modes, α is 1.45, and with a mean phonon of 42 meV the length √(ħ/2mω) is 9.5 Å. The polaron is bound by 62.6 meV, and its mass is 1.1. With the band's anisotropy, the coupling is taken to add to the polaron's mass as α = 2.06 would in a round band. By direction and band, the masses run from about 0.32 to 4.9 or more, so one mass stands for them only roughly.", "With so narrow a calculated gap, ε∞ and a light band's mass can be far off, and the polarons' values with them.", "The remaining notes are on the crystal's structure and ground state.", "At its size, the gap in r²SCAN is typically 20 to 40% too narrow, by our tests, and can be under half the real one."]}, "run_times": {"this_property": ["r²SCAN DFPT Γ-point phonons, permittivity and Born charges with their ground state (10 atoms, 128 k-points, further k-points of its own for the field's response): 70 s on 16 vCPUs (AMD EPYC).", "r²SCAN single point with band energies, 2 runs (10 atoms, 128 k-points): 11 s (bands at 105 k-points) and 14 s (bands at 393 k-points) on 16 vCPUs (AMD EPYC).", "r²SCAN single point with band energies, 6 runs (10 atoms, 128 k-points): from 14 s (bands at 1 k-point) to 18 s (bands at 27 k-points) on 4 vCPUs (AMD EPYC), summing to 99 s.", "Together these used 32 vCPU-minutes."]}}